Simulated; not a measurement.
{"formula": "CoCu3Ga6", "space_group": "P3m1", "property": "optical response and colour of a metal", "method": {"name": "r²SCAN", "program": "dft", "known_error": "In our tests on 21 metals, its reflectance near 633 nm missed the measured one by 4 percentage points in the median, but by 19 to 28 in copper, TiN and AuAl₂, and in an earlier test by 38 in VN."}, "notes": ["The spectrum is that of independent particles, without local fields or spin–orbit coupling. The free electrons' damping isn't calculated, but taken as 0.1 eV. The transitions between bands are smeared by 0.1 eV, and their lifetimes, which would smooth peaks and dips, are left out.", "A reflectance is a flat surface's at normal incidence, and the colour is that of its mirror reflection in daylight. They and ε are means over polarisations. The film is free-standing and has that mean ε, and the sunlight is AM1.5G. The sphere is far smaller than the wavelength, and a value for a range is a mean over photon energy. The dip is the lowest clear local minimum from 390 to 750 nm, and its place is only rough.", "r²SCAN puts the filled d bands of Cu too high, so any transitions from them begin too low, in a true metal by some tenths of an eV.", "The lowest plasmon is taken as the first energy at which ε₁ rises through zero with an ε₂ under 2, or under 5 if that zero is sharp. The strongest peak of energy loss can lie far higher. Over 8 eV ε₁ often grazes zero, so the plasmon can be many eV wide, and another zero could have counted. Its energy hasn't been tested against measurement.", "The remaining notes are on the crystal's structure and ground state.", "r²SCAN puts the magnetic metals Cr, Fe and Co too low in energy beside many of their compounds, so one that has been made can seem unstable, most of all where that element is among its competing phases."], "structure": {"cell": {"a": 4.106, "c": 9.827}, "sites": [["Co", "1a", 0, 0, 0], ["Cu", "1a", 0, 0, 0.4945], ["Cu", "1b", "1/3", "2/3", 0.1391], ["Cu", "1b", "1/3", "2/3", 0.6386], ["Ga", "1a", 0, 0, 0.243], ["Ga", "1a", 0, 0, 0.7567], ["Ga", "1b", "1/3", "2/3", 0.3836], ["Ga", "1b", "1/3", "2/3", 0.89], ["Ga", "1c", "2/3", "1/3", 0.0379], ["Ga", "1c", "2/3", "1/3", 0.5692]], "relaxed_in": "r²SCAN", "starting_structure": "a calculated one, made by putting other elements into a structure from the Materials Project or the Crystallography Open Database and relaxing it with the learned potential PET-OMat"}, "values": {"unscreened_plasma_energy_of_free_electrons_eV": 5.17, "least_unscreened_plasma_energy_over_polarisations_eV": 2.99, "polarisation_of_plasmon_and_onset": "across c", "lowest_plasmon_eV": 14.8, "interband_onset_eV": null, "reflectance_percent": {"450 nm": 59, "550 nm": 55, "633 nm": 61, "650 nm": 61}, "permittivity_at_633_nm": {"ε1": -3.2, "ε2": 28}, "dip_in_reflectance": {"wavelength_nm": 520, "reflectance_percent": 54}, "interband_ε2": {"0.5 eV": 33, "0.75 eV": 43, "1 eV": 35, "1.25 eV": 27, "1.5 eV": 28, "2 eV": 26, "3 eV": 21, "5 eV": 8.5}, "plasmonic_quality_−ε1/ε2_at_633_nm": 0.11, "colour_CIELAB": {"L*": 80, "a*": 5, "b*": -1, "C*": 5}, "sunlight_absorbed_by_an_opaque_piece_percent": 38, "daylight_through_a_10_nm_film_percent": 19, "width_of_hyperbolic_range_eV": 0.0, "absorption_of_a_small_sphere_in_water_um2_per_um3": {"400 to 700 nm": 11, "700 to 1350 nm": 4.6}, "mean_interband_ε2_from_800_to_2500_nm": 34}, "ground_state": {"method": "r²SCAN", "program": "dft", "energy_above_hull_meV_per_atom": 19, "magnetic_order": "none"}, "notes_on_the_results": {"notes": ["The free electrons' plasma energy is 5.17 eV (6.0 across c and 3.0 along c). The plasmon is given for light polarised across c, where the crystal conducts best. That polarisation's ε₁ first rises through zero at 1.29 eV, but with an ε₂ of 25 that is too damped to count as a plasmon. The lowest zero that is sharp, or has little loss, is the plasmon at 14.80 eV.", "Up to 8 eV, the mean ε₂ of the transitions between bands has a local peak of 44 at 0.7 eV. For light polarised across c, the ε₂ of the transitions between bands is already over 1 at 0.3 eV, the lowest energy that is looked at, so no onset is given. A clear window, in which it stays under 1 just above the plasmon, is looked for only where the plasmon lies under 5 eV.", "At 633 nm, by axis, ε is −5.3 + 27i across c and 1.1 + 31i along c. Depending on the polarisation, it reflects 62% across c and 60% along c, a contrast of 2 points.", "The absorption of a small sphere of it in water has no strong, clear peak between 0.5 and 5 eV, but rises to 62 μm² per μm³ by 5 eV. The sphere's plasmon needs ε₁ near −3.5 and a small ε₂.", "From 0.34 eV to 1.02 eV, ε₁ is negative for one polarisation and positive for another, and that is the widest of several such stretches. But to count as hyperbolic it has to be larger in size than ε₂ in both, and no such range is 0.05 eV wide. Within that stretch it comes nearest at 0.49 eV, where ε is −111 + 55i across c and 43 + 53i along c."]}, "run_times": {"this_property": ["r²SCAN single point with independent-particle optics (10 atoms, 540 k-points, 127 bands, k·p interpolation between the k-points): 2.2 min on 4 vCPUs (AMD EPYC)."]}}